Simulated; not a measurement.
{"formula": "Mg2Zr3Rh3", "space_group": "P6_3/mcm", "property": "plasma frequency and Fermi velocity", "method": {"name": "r²SCAN", "program": "The DFT code and BoltzTraP2 26.3.1", "known_error": "In our tests on 28 metals, its plasma frequencies missed the measured ones by 13% in the median and were mostly too high, most of all in the magnets Fe and FeSn, at 1.7 and 2.6 times the measured."}, "notes": ["BoltzTraP2 interpolated the bands from 429 irreducible k-points. The sums over the Fermi surface are at 300 K, without spin–orbit coupling. The plasma frequency is Drude's, unscreened. All electrons are taken to have one mean free path λ, which isn't calculated. Correlations that make electrons heavier are left out."], "values": {"plasma_frequency_eV": 3.46, "rms_fermi_velocity_1e5_m_per_s": 3.26, "resistivity_times_mean_free_path_1e-16_ohm_m2": 14.8, "lowest_plasma_frequency_eV": 2.95, "highest_plasma_frequency_eV": 4.31, "resistivity_times_mean_free_path_along_best_axis_1e-16_ohm_m2": 10.0, "resistivity_times_mean_free_path_along_worst_axis_1e-16_ohm_m2": 19.4}, "structure": {"cell": {"a": 7.842, "c": 5.437}, "sites": [["Mg", "4d", "1/3", "2/3", 0], ["Zr", "6g", 0.2504, 0, 0.25], ["Rh", "6g", 0.6085, 0, 0.25]], "relaxed_in": "r²SCAN", "starting_structure": "a calculated one from the Alexandria database"}, "ground_state": {"method": "r²SCAN", "program": "dft", "energy_above_hull_meV_per_atom": 11, "magnetic_order": "none"}, "notes_on_the_results": {"notes": ["The plasma frequency is 2.95 eV in the ab plane and 4.31 along c, with a root mean square of 3.46. On their own k-mesh, these sums have 0.78 states per eV and atom at the Fermi level.", "The resistivity times λ is 19.4 × 10⁻¹⁶ Ω m² in the ab plane and 10.0 along c, with a harmonic mean of 14.8."]}, "run_times": {"this_property": ["r²SCAN single point with band energies, 7 runs (16 atoms, 175 k-points): from 8 s (bands at 35 k-points) to 45 s (bands at 320 k-points) on 16 vCPUs (AMD EPYC), summing to 2.5 min.", "BoltzTraP2, band interpolation and Boltzmann transport, 4 runs (16 atoms, 10 bands): from 3 s (35 irreducible k-points) to 5 s (429 irreducible k-points) on 4 vCPUs (AMD EPYC), summing to 17 s.", "Together these used 41 vCPU-minutes."]}}